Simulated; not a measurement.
{"series": "CH2CNHCH2* → CH2CNHCH* + H*, on the clean faces of conductors", "what_changes": "the face", "about": "These values are gathered from the members' own records, and the series may have further members that aren't given here. A pair of members is compared in the methods that have both. The methods disagree on it if two put it in opposite orders, each by more than any stated margin, and it's otherwise too close to tell if one is within that margin. Signs are counted likewise. A percentage is null where the mean size is within the margin. Agreement between methods doesn't show that they're right.", "quantities": [{"quantity": "the reaction's energy, in eV", "methods_and_checks": ["Plane-wave PAW DFT. rev-vdW-DF2 made the structures and vibrations, from starts that learned potentials proposed, and r²SCAN+rVV10, optB88-vdW and RPBE are single points on those structures. optB88-vdW is close kin to rev-vdW-DF2, so their agreement shows little, and RPBE has no dispersion, so it binds large fragments too weakly. A star marks what is adsorbed. Each fragment is alone in its cell on a clean face, where a film that grows is crowded and rough. Energies are electronic, with no zero-point energy unless they say so. Against 9 binding energies of H, O and small molecules on Ru, Rh and Ir, derived from measurements, the mean absolute error was 0.33 eV (29% of the mean size) in rev-vdW-DF2, 0.49 (43%) in r²SCAN+rVV10, 0.33 (29%) in optB88-vdW and 0.29 (25%) in RPBE. In rev-vdW-DF2, all of them were too strong. RPBE's error is mostly that of NH₃ and two alkanes, which it binds too weakly or not at all. In rev-vdW-DF2, 7 differences between them of over 0.2 eV (0.61 on average) were 25% off, and 100% had the right sign. So rev-vdW-DF2 missed our pass mark (0.2 eV and 25%, with differences under 50% off and 85% right in sign). Trends between faces are barely tested. No measured case had a halogen, a precursor or a large ligand, or was on Mo or a compound."], "members": [{"member": "Co(0001)", "rev-vdW-DF2": -0.1, "r²SCAN+rVV10": -0.13, "optB88-vdW": -0.07, "RPBE": -0.06}, {"member": "CoSi(100)", "rev-vdW-DF2": 0.05, "r²SCAN+rVV10": 0.02, "optB88-vdW": 0.1, "RPBE": 0.15}, {"member": "Ni(111)", "rev-vdW-DF2": -0.09, "r²SCAN+rVV10": -0.09, "optB88-vdW": 0.0, "RPBE": 0.01}, {"member": "Rh(111)", "rev-vdW-DF2": 0.08, "r²SCAN+rVV10": 0.12, "optB88-vdW": 0.12, "RPBE": 0.02}, {"member": "Ru(0001)", "rev-vdW-DF2": -0.12, "r²SCAN+rVV10": -0.2, "optB88-vdW": -0.02, "RPBE": -0.04}], "agreement": {"margin": 0.05, "all methods but RPBE": {"on_each_member's_sign": {"agree": 2, "disagree": 0, "too_close_to_tell": 3}, "on_each_pair's_order": {"agree": 6, "disagree": 0, "too_close_to_tell": 4}}, "all methods": {"on_each_member's_sign": {"agree": 1, "disagree": 0, "too_close_to_tell": 4}, "on_each_pair's_order": {"agree": 5, "disagree": 1, "too_close_to_tell": 4}}, "r²SCAN+rVV10 against rev-vdW-DF2": {"on_each_member's_sign": {"agree": 4, "disagree": 0, "too_close_to_tell": 1}, "on_each_pair's_order": {"agree": 6, "disagree": 0, "too_close_to_tell": 4}, "mean_difference": -0.02, "mean_absolute_difference_as_percent_of_the_mean_size": 40.9, "mean_absolute_difference_in_changes_between_members_as_percent_of_their_mean_size": 49.1}, "optB88-vdW against rev-vdW-DF2": {"on_each_member's_sign": {"agree": 2, "disagree": 0, "too_close_to_tell": 3}, "on_each_pair's_order": {"agree": 6, "disagree": 0, "too_close_to_tell": 4}, "mean_difference": 0.062, "mean_absolute_difference_as_percent_of_the_mean_size": 70.5, "mean_absolute_difference_in_changes_between_members_as_percent_of_their_mean_size": 34.5}, "RPBE against rev-vdW-DF2": {"on_each_member's_sign": {"agree": 1, "disagree": 0, "too_close_to_tell": 4}, "on_each_pair's_order": {"agree": 5, "disagree": 0, "too_close_to_tell": 5}, "mean_difference": 0.052, "mean_absolute_difference_as_percent_of_the_mean_size": 86.4, "mean_absolute_difference_in_changes_between_members_as_percent_of_their_mean_size": 69.1}}}, {"quantity": "the barrier, as the rise from the reactants to the highest of them, the top and the products, in eV", "methods_and_checks": ["Plane-wave PAW DFT. rev-vdW-DF2 made the structures and vibrations, from starts that learned potentials proposed, and r²SCAN+rVV10, optB88-vdW and RPBE are single points on those structures. optB88-vdW is close kin to rev-vdW-DF2, so their agreement shows little, and RPBE has no dispersion, so it binds large fragments too weakly. A star marks what is adsorbed. Each fragment is alone in its cell on a clean face, where a film that grows is crowded and rough. Energies are electronic, with no zero-point energy unless they say so. Against 15 barriers of small molecules on Ru, Rh, Ir and NiAl, derived from measurements (three are those of functionals that match molecular beams, one of them RPBE), the mean absolute error was 0.41 eV (46% of the mean size) in rev-vdW-DF2, 0.50 (55%) in r²SCAN+rVV10, 0.35 (39%) in optB88-vdW and 0.16 (18%) in RPBE. On average rev-vdW-DF2 put the 7 from the gas 0.56 eV (77%) too low, the 5 splittings on the surface 0.29 eV (31%) too low and the 3 recombinations 0.28 eV (22%) too high. In rev-vdW-DF2, 29 differences between them of over 0.2 eV (0.87 on average) were 58% off, and 86% had the right sign. So rev-vdW-DF2 missed our pass mark (0.2 eV and 25%, with differences under 50% off and 85% right in sign). RPBE met it. Trends between faces are barely tested. No measured case had a halogen, a precursor or a large ligand, or was on Mo or a silicide."], "members": [{"member": "Co(0001)", "rev-vdW-DF2": 0.41, "r²SCAN+rVV10": 0.46, "optB88-vdW": 0.46, "RPBE": 0.47}, {"member": "CoSi(100)", "rev-vdW-DF2": 0.38, "r²SCAN+rVV10": 0.36, "optB88-vdW": 0.49, "RPBE": 0.53}, {"member": "Ni(111)", "rev-vdW-DF2": 0.52, "r²SCAN+rVV10": 0.51, "optB88-vdW": 0.62, "RPBE": 0.62}, {"member": "Rh(111)", "rev-vdW-DF2": 0.76, "r²SCAN+rVV10": 0.87, "optB88-vdW": 0.81, "RPBE": 0.71}, {"member": "Ru(0001)", "rev-vdW-DF2": 0.49, "r²SCAN+rVV10": 0.42, "optB88-vdW": 0.61, "RPBE": 0.59}], "agreement": {"margin": 0.05, "all methods but RPBE": {"on_each_member's_sign": {"agree": 5, "disagree": 0}, "on_each_pair's_order": {"agree": 6, "disagree": 0, "too_close_to_tell": 4}}, "all methods": {"on_each_member's_sign": {"agree": 5, "disagree": 0}, "on_each_pair's_order": {"agree": 6, "disagree": 1, "too_close_to_tell": 3}}, "r²SCAN+rVV10 against rev-vdW-DF2": {"on_each_member's_sign": {"agree": 5, "disagree": 0}, "on_each_pair's_order": {"agree": 6, "disagree": 0, "too_close_to_tell": 4}, "mean_difference": 0.012, "mean_absolute_difference_as_percent_of_the_mean_size": 10.2, "mean_absolute_difference_in_changes_between_members_as_percent_of_their_mean_size": 49.4}, "optB88-vdW against rev-vdW-DF2": {"on_each_member's_sign": {"agree": 5, "disagree": 0}, "on_each_pair's_order": {"agree": 8, "disagree": 0, "too_close_to_tell": 2}, "mean_difference": 0.086, "mean_absolute_difference_as_percent_of_the_mean_size": 16.8, "mean_absolute_difference_in_changes_between_members_as_percent_of_their_mean_size": 23.0}, "RPBE against rev-vdW-DF2": {"on_each_member's_sign": {"agree": 5, "disagree": 0}, "on_each_pair's_order": {"agree": 8, "disagree": 0, "too_close_to_tell": 2}, "mean_difference": 0.072, "mean_absolute_difference_as_percent_of_the_mean_size": 18.0, "mean_absolute_difference_in_changes_between_members_as_percent_of_their_mean_size": 50.6}}}]}